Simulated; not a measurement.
{"formula": "NiTe2", "space_group": "P-3m1", "property": "sound speeds, the Debye temperature, and rough estimates of the thermal conductivity", "method": {"name": "Christoffel's equation for sound, starting from the crystal as relaxed in r²SCAN+D4", "program": "dft", "run_in": "r²SCAN+D4", "by_quantity": ["Debye temperature, longitudinal speed of sound, transverse speed of sound: r²SCAN+D4, from the elastic constants"], "in_general": "The elastic constants, from strained cells in the ground state's own method, give the speeds and the Debye temperature. Cahill's model gives the conductivity of a glass, and Slack's formula a rough one for the crystal, with no scattering calculated and the anharmonicity guessed from Poisson's ratio. In our test on 51 measured crystals, with r²SCAN's elastic constants, Slack's was typically off by a factor of 2.6, either way. The ground state's own program gives the stresses. Our own scripts fit the elastic constants to them, and apply the published formulas."}, "values": {"longitudinal_sound_speed_of_a_polycrystal_in_km/s": 3.37, "shear_sound_speed_of_a_polycrystal_in_km/s": 1.83, "Debye_mean_of_the_sound_speeds_in_km/s": 1.91, "highest_sound_speed_in_any_direction_in_km/s": 4.3, "lowest_sound_speed_in_any_direction_in_km/s": 1.29, "acoustic_impedance_of_a_polycrystal_in_MRayl": 25.7, "Debye_temperature_from_the_elastic_constants_in_K": 201, "least_lattice_thermal_conductivity_at_300_K_by_Cahill's_model_in_W/(m_K)": 0.47, "lattice_thermal_conductivity_at_300_K_by_Slack's_formula_in_W/(m_K)": null}, "structure": {"cell": {"a": 3.851, "c": 5.305}, "sites": [["Ni", "1a", 0, 0, 0], ["Te", "2d", "1/3", "2/3", 0.2449]], "relaxed_in": "r²SCAN+D4", "starting_structure": "a measured one from the Crystallography Open Database"}, "notes_on_the_results": {"notes": ["Sound, from the elastic constants by the DFT code's r²SCAN+D4: in a polycrystal 3.37 km/s lengthwise and 1.83 in shear, from a bulk modulus of 52.6 GPa, a shear modulus of 25.5 GPa and a density of 7.65 g/cm³. Its acoustic impedance is 25.7 MRayl.", "The three waves' speeds in km/s are 4.27, 2.52 and 1.29 along a; 2.61, 1.38 and 1.38 along c. Over all directions they range from 1.29 to 4.30.", "Debye temperature: 201 K, from a mean speed of 1.91 km/s, which is over the single crystal's directions and weights the slowest waves most.", "Cahill's model gives 0.47 W/(m K) at 300 K for the conductivity that its lattice would have as a glass, which is roughly the least that it could have.", "In r²SCAN+D4 it is a metal, whose electrons carry and scatter heat, so Slack's estimate is left out.", "A scan of these strained cells with the program dftd4 found no sharp step in D4."]}, "run_times": {"this_calculation": ["r²SCAN+D4 relaxation in a fixed cell for the elastic constants, 5 runs (3 atoms, 5,054 k-points): from 14 s (3 steps) to 2.4 min (5 steps) on 16 vCPUs, summing to 5.2 min.", "dftd4, D4 dispersion coefficients under strain (3 atoms): 2 s on 4 vCPUs (Intel Xeon).", "Together these used 84 vCPU-minutes."]}}